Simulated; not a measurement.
{"formula": "Rb2MnV2O7", "space_group": "P4_2/mnm", "property": "band gap and magnetic moments under pressure", "method": {"name": "r²SCAN+U (U = 1.7 eV on Mn and 1 eV on V), from cells of slightly less and more volume with the shape and atoms relaxed, at 0 K", "program": "dft", "known_error": "In our tests of r²SCAN on nine mostly stiff crystals without moments, the gap's dE/d ln V was on average 1.0 eV from the measured one and its dE/dP 7 meV per GPa, though a soft crystal's error per GPa can be many times that, and those tests say nothing of a magnet's slopes."}, "notes": ["The remaining notes are on the crystal's structure and ground state.", "In our tests on oxides of divalent Mn or Ni, the gap in r²SCAN with a U was mostly too narrow, by up to 1.8 eV.", "r²SCAN+U can choose the wrong magnetic order, or give one to a crystal that really has none."], "caution": "Some of these results are doubtful; see the notes after them.", "values": {"gap_slope_with_pressure_meV_per_GPa": -4.2, "gap_slope_with_log_volume_eV": 0.15, "least_direct_gap_slope_with_log_volume_eV": 0.07, "log_moment_slope_with_log_volume": 0.04, "hydrostatic_bulk_modulus_GPa": 36.7}, "structure": {"cell": {"a": 8.587, "c": 11.852}, "sites": [["Rb", "4f", 0.1488, 0.1488, 0], ["Rb", "4g", 0.3204, 0.6796, 0], ["Mn", "4d", 0, 0.5, 0.25], ["V", "8j", 0.3606, 0.3606, 0.2149], ["O", "4e", 0, 0, 0.3375], ["O", "8j", 0.36, 0.36, 0.3539], ["O", "16k", 0.0869, 0.6833, 0.3386]], "relaxed_in": "r²SCAN+U (U = 1.7 eV on Mn and 1 eV on V)", "starting_structure": "a calculated one from the Materials Project"}, "ground_state": {"method": "r²SCAN+U", "program": "dft", "energy_above_hull_meV_per_atom": 0, "band_gap_eV": 2.74, "magnetic_order": "antiferromagnetic"}, "notes_on_the_results": {"notes": ["With 2% less and more volume (steps of 0.02 in ln V), and the shape and atoms relaxed, in the same magnetic order, the pressure changes by +0.77 and −0.70 GPa, which is a bulk modulus of 36.7 GPa. Each 1% of volume changes a by 0.26% and c by 0.48%.", "The r²SCAN+U gap changes by −3 meV when squeezed and by +4 meV when stretched, so dE/d ln V is 0.15 eV and dE/dP is −4.2 meV per GPa.", "The least direct gap changes by −1 meV when squeezed and by +2 meV when stretched, so its dE/d ln V is 0.07 eV and its dE/dP is −2.0 meV per GPa.", "The integral of the spin density's size, which is 0.41 μB per atom, changes by −0.08% when squeezed and by +0.08% when stretched, so d ln m/d ln V is 0.04.", "A slope of under 1 eV in the volume is within the method's error, so even its sign is unsure."]}, "run_times": {"this_property": ["r²SCAN+U relaxation in a fixed cell, 5 runs (48 atoms, 54 k-points, spin-polarised): from 59 s (1 step) to 2.8 min (5 steps) on 16 vCPUs (AMD EPYC), summing to 9.5 min.", "r²SCAN+U single point with band energies, 3 runs (48 atoms, 54 k-points, bands at 22 k-points, spin-polarised): 56 to 73 s each on 16 vCPUs (AMD EPYC), summing to 3.2 min.", "Together these used 3.4 vCPU-hours."]}}